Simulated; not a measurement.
{"formula": "BiIn2Te4", "space_group": "P4/nnc", "property": "dielectric response", "method": {"name": "r²SCAN perturbation theory for the field, and r²SCAN+rVV10 finite displacements for the vibrations, at 0 K", "program": "dft", "known_error": "In our tests of r²SCAN on salts of Pb or Bi, without spin–orbit coupling, the static permittivity was typically 17% from the measured one and up to 68% (12 crystals), and the electronic permittivity was typically 26% too low where it was over 10 (6 crystals)."}, "notes": ["The indices and the reflectance, at normal incidence, hold well below the gap and above the vibrations, and the polarisability is by Clausius and Mossotti's relation. A single permittivity is a mean over directions, and the single index and the reflectance follow from the mean electronic permittivity. The principal indices are listed lowest first, and the birefringence is their spread.", "Tensors have x along a and y in the plane of a and b, and a Born tensor is that of the atom at its site's listed position, with a row for each direction of the field. An element's sites are numbered in the structure's order.", "The listed frequencies are harmonic, at Γ and transverse, with each degenerate set given once. Stability away from Γ wasn't calculated.", "The remaining notes are on the crystal's structure and ground state.", "Without spin–orbit coupling, the gap in r²SCAN+rVV10 of a compound of Pb, Bi or Po can be far wider than the real one, as it is in PbTe and Bi₂Te₃.", "With spin–orbit coupling a gap in r²SCAN+rVV10 is usually too narrow, so it needn't be nearer the real one than the gap without."], "caution": "Some of these results are doubtful; see the notes after them.", "values": {"static_permittivity": 19.7, "electronic_permittivity": 10.5, "ionic_permittivity": 9.21, "refractive_index": 3.23, "principal_refractive_indices": [3.161, 3.269, 3.269], "birefringence": 0.108, "reflectance_below_the_gap": 0.278, "electronic_polarisability_Å3_per_formula_unit": 45.8, "static_permittivity_tensor": [[23.0, 0, 0], [0, 23.0, 0], [0, 0, 13.0]], "electronic_permittivity_tensor": [[10.7, 0, 0], [0, 10.7, 0], [0, 0, 9.99]], "born_charges_e": [{"site": "Bi", "mean": 3.37, "tensor": [[5.04, 1.31, 0], [-1.31, 5.04, 0], [0, 0, 0.03]]}, {"site": "In1", "mean": 2.9, "tensor": [[3.77, 0, 0], [0, 1.51, 0], [0, 0, 3.43]]}, {"site": "In2", "mean": 3.08, "tensor": [[2.66, -1.03, 0], [1.03, 2.66, 0], [0, 0, 3.93]]}, {"site": "Te", "mean": -2.34, "tensor": [[-1.43, 0.05, -0.04], [-0.14, -3.74, 0.2], [0.02, 0.12, -1.85]]}], "infrared_active_frequencies_cm-1": [31, 34, 43, 44, 56, 58, 85, 87, 93, 101, 139, 145, 150, 162, 168, 197], "permittivity_that_each_adds": [0.43, 0.38, 0.01, 0.68, 0.0, 0.02, 5.74, 0.0, 0.04, 0.0, 0.0, 0.01, 0.99, 0.88, 0.04, 0.0], "other_optical_frequencies_cm-1": [22, 35, 39, 42, 45, 47, 47, 58, 59, 60, 69, 70, 83, 88, 88, 90, 90, 93, 95, 95, 99, 100, 100, 102, 107, 114, 122, 123, 123, 125, 132, 136, 141, 146, 153, 168, 175, 177, 179, 185, 185, 195], "highest_polar_longitudinal_frequency_cm-1": 197}, "structure": {"origin_choice": 2, "cell": {"a": 8.384, "c": 14.371}, "sites": [["Bi", "4e", 0.25, 0.25, 0.1386], ["In", "4c", 0.25, 0.75, 0.75], ["In", "4d", 0.25, 0.75, 0], ["Te", "16k", 0.0588, 0.5751, 0.1258]], "relaxed_in": "r²SCAN+rVV10", "starting_structure": "a guess, made by putting other elements into another crystal's structure, and relaxing or resizing it with learned potentials"}, "ground_state": {"method": "r²SCAN+rVV10", "program": "dft", "energy_above_hull_meV_per_atom": 0, "magnetic_order": "none"}, "notes_on_the_results": {"notes": ["The least direct gap is only 1.28 eV in r²SCAN+rVV10, whose gaps are usually too narrow, and spin–orbit coupling is left out, so the electronic permittivity and the figures that follow from it may be far off.", "Of the 9.21 that the ions add to the mean permittivity, 5.74 comes from the vibration at 85 cm⁻¹ (kinetic energy 56% Te and 41% Bi), 0.99 from that at 150 cm⁻¹ (68% In and 32% Te) and 0.88 from that at 162 cm⁻¹ (51% In and 47% Te). The lowest vibration that adds 0.1 or more is at 31 cm⁻¹ (58% Te, 22% In and 20% Bi), and adds 0.43. The polar vibrations' mean frequency, weighted by what each adds and taken over inverse squares, is 67 cm⁻¹.", "The lowest optical vibration's kinetic energy is 49% Te, 35% Bi and 17% In, and the highest one's 70% In and 30% Te.", "The structure's symmetry forbids piezoelectricity.", "The remaining notes are on the crystal's structure and ground state.", "The ground state's band edges weren't searched for again with spin–orbit coupling, so its gap with that may be too wide."]}, "run_times": {"this_property": ["r²SCAN+rVV10 finite-difference Γ-point phonons with their ground state (28 atoms, 36 k-points): 5.2 min on 16 vCPUs (AMD EPYC).", "r²SCAN DFPT permittivity and Born charges with their ground state (28 atoms, 36 k-points, further k-points of its own for the field's response): 2.4 min on 16 vCPUs (AMD EPYC).", "Together these used 2.0 vCPU-hours."]}}